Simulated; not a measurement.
{"formula": "BiSn2Te4", "space_group": "Fdd2", "property": "orbital make-up of the electronic states", "method": {"name": "r²SCAN+rVV10, with Löwdin's projections of the states", "program": "our DFT code", "known_error": "In our tests on 61 crystals, our DFT code and VASP agreed within 0.05 eV on a centre and 1 point on a share nine times in ten, but another choice of orbitals often changes a share by 10 to 60% of itself, and typically moves a centre by 0.1 eV, or by 0.3 for an early metal's d and 0.7 for a metal's p."}, "notes": ["Our DFT code projects the states on free atoms' orbitals, made orthogonal by Löwdin's method, and our own script averages over energy, so counts and shares are approximate.", "A shell's centre is the mean energy of the middle 80% of its filled states, over all its element's atoms, and its marks are the means around their 10% and 90% points. Its count includes its share of the bonds, so a formally empty shell has one too.", "Energies are from the Fermi level, and states are counted down to −17 eV. A shell may have gaps between its marks, so its centre is a mean and needn't be a level. Weight in a distant band can pull a mark far out, and the centre too.", "Densities of states are of both spins, and are converged to about 5%, except beside narrow peaks and in dips. Those at the Fermi level are averaged over about 0.1 eV, so beside a steep edge they take in its tail.", "The rest of the states lies in shells that aren't named, such as most elements' outer s, or in no orbital, as between the atoms.", "These states are calculated without spin–orbit coupling, which would split Bi 6p, Sn 5p and Te 5p."], "values": {"filled_shells": {"Bi 6s": {"electrons_per_atom": 2.0, "centre_eV": -11.01, "lower_mark_eV": -13.0, "upper_mark_eV": -5.1}, "Bi 6p": {"electrons_per_atom": 2.6, "centre_eV": null, "lower_mark_eV": null, "upper_mark_eV": -1.7}, "Sn 5s": {"electrons_per_atom": 1.8, "centre_eV": -6.35, "lower_mark_eV": -10.0, "upper_mark_eV": -0.9}, "Sn 5p": {"electrons_per_atom": 2.0, "centre_eV": null, "lower_mark_eV": null, "upper_mark_eV": -1.5}, "Te 5s": {"electrons_per_atom": 1.8, "centre_eV": -10.98, "lower_mark_eV": -12.3, "upper_mark_eV": -7.3}, "Te 5p": {"electrons_per_atom": 4.3, "centre_eV": -2.39, "lower_mark_eV": -5.4, "upper_mark_eV": -0.7}}, "states_at_the_fermi_level_per_eV_per_atom": 0.32, "mean_states_per_eV_per_atom_in_ranges_from_the_fermi_level": {"−1.5 to 0 eV": 0.64, "−0.3 to 0 eV": 0.38, "0 to 0.3 eV": 0.29, "0 to 1.5 eV": 0.24}, "shares_at_the_fermi_level_percent": {"Te 5p": 65, "Sn 5s": 20, "Sn 5p": 7, "Bi 6p": 3, "Bi 6s": 2, "Te 5s": 2, "the rest": 3}, "states_at_the_fermi_level_per_eV_per_atom_of_its_element": {"Bi 6s": 0.036, "Bi 6p": 0.068, "Sn 5s": 0.22, "Sn 5p": 0.075, "Te 5s": 0.008, "Te 5p": 0.36}}, "structure": {"cell": {"a": 14.827, "b": 15.116, "c": 8.596}, "sites": [["Bi", "8a", 0, 0, 0], ["Sn", "16b", 0.012, 0.2478, 0.7816], ["Te", "16b", 0.1158, 0.3407, 0.0395], ["Te", "16b", 0.1229, 0.0854, 0.2805]], "relaxed_in": "r²SCAN+rVV10", "starting_structure": "a calculated one from the Alexandria database"}, "ground_state": {"method": "r²SCAN+rVV10", "program": "our DFT code", "energy_above_hull_meV_per_atom": 76, "magnetic_order": "none"}, "notes_on_the_results": {"notes": ["Part of Bi 6p lies far down, among the s bands, which pull its lower mark down to −9.4 eV, and can pull its centre too, which comes out at −3.80 eV, so neither is given as a value.", "Part of Sn 5p lies far down, among the s bands, which pull its lower mark down to −11.1 eV, and can pull its centre too, which comes out at −4.01 eV, so neither is given as a value.", "Within 1.5 eV of the Fermi level the density of states, per eV and atom and averaged over about 0.1 eV, is highest (0.83) at the lower end of that range. Within 1.5 eV of the Fermi level it is lowest (0.030) at +0.85 eV."]}, "run_times": {"this_property": ["Our DFT code, r²SCAN+rVV10 single point with density of states (14 atoms, 6×6×6 k-mesh, 10×10×10 k-mesh for the density of states): 3.3 min on 16 vCPUs (Intel Xeon)."]}}